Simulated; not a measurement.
{"formula": "Y5Au2Bi", "space_group": "I4/mcm", "property": "optical response and colour of a metal", "method": {"name": "r²SCAN", "program": "dft", "known_error": "In our tests on 21 metals, its reflectance near 633 nm missed the measured one by 4 percentage points in the median, but by 19 to 28 in copper, TiN and AuAl₂, and in an earlier test by 38 in VN."}, "notes": ["The spectrum is that of independent particles, without local fields or spin–orbit coupling. The free electrons' damping isn't calculated, but taken as 0.1 eV. The transitions between bands are smeared by 0.1 eV, and their lifetimes, which would smooth peaks and dips, are left out.", "A reflectance is a flat surface's at normal incidence, and the colour is that of its mirror reflection in daylight. They and ε are means over polarisations. The film is free-standing and has that mean ε, and the sunlight is AM1.5G. The sphere is far smaller than the wavelength, and a value for a range is a mean over photon energy. The dip is the lowest clear local minimum from 390 to 750 nm, and its place is only rough.", "r²SCAN puts the filled d bands of Au too high, so any transitions from them begin too low, in a true metal by some tenths of an eV.", "The lowest plasmon is taken as the first energy at which ε₁ rises through zero with an ε₂ under 2, or under 5 if that zero is sharp. The strongest peak of energy loss can lie far higher. Over 8 eV ε₁ often grazes zero, so the plasmon can be many eV wide, and another zero could have counted. Its energy hasn't been tested against measurement."], "values": {"unscreened_plasma_energy_of_free_electrons_eV": 2.07, "least_unscreened_plasma_energy_over_polarisations_eV": 1.89, "polarisation_of_plasmon_and_onset": "along c", "lowest_plasmon_eV": 13.04, "interband_onset_eV": null, "reflectance_percent": {"450 nm": 36, "550 nm": 41, "633 nm": 49, "650 nm": 50}, "permittivity_at_633_nm": {"ε1": -2.1, "ε2": 12}, "dip_in_reflectance": {"wavelength_nm": 400, "reflectance_percent": 35}, "interband_ε2": {"0.5 eV": 45, "0.75 eV": 43, "1 eV": 35, "1.25 eV": 26, "1.5 eV": 19, "2 eV": 12, "3 eV": 9.0, "5 eV": 7.2}, "plasmonic_quality_−ε1/ε2_at_633_nm": 0.17, "colour_CIELAB": {"L*": 71, "a*": 4, "b*": 8, "C*": 9}, "sunlight_absorbed_by_an_opaque_piece_percent": 48, "daylight_through_a_10_nm_film_percent": 41, "width_of_hyperbolic_range_eV": 0.0, "absorption_of_a_small_sphere_in_water_um2_per_um3": {"400 to 700 nm": 22, "700 to 1350 nm": 6.9}, "mean_interband_ε2_from_800_to_2500_nm": 33}, "structure": {"cell": {"a": 8.129, "c": 13.156}, "sites": [["Y", "4c", 0, 0, 0], ["Y", "16l", 0.1549, 0.6549, 0.1396], ["Au", "8h", 0.3623, 0.8623, 0], ["Bi", "4a", 0, 0, 0.25]], "relaxed_in": "r²SCAN", "starting_structure": "a calculated one from the Alexandria database"}, "ground_state": {"method": "r²SCAN", "program": "dft", "energy_above_hull_meV_per_atom": 7, "magnetic_order": "none"}, "notes_on_the_results": {"notes": ["The free electrons' plasma energy is 2.07 eV (1.9 across c and 2.4 along c). The plasmon is given for light polarised along c, where the crystal conducts best. That polarisation's ε₁ first rises through zero at 2.63 eV, but with an ε₂ of 7.2 that is too damped to count as a plasmon. The lowest zero that is sharp, or has little loss, is the plasmon at 13.04 eV.", "For light polarised along c, the ε₂ of the transitions between bands is already over 1 at 0.3 eV, the lowest energy that is looked at, so no onset is given. A clear window, in which it stays under 1 just above the plasmon, is looked for only where the plasmon lies under 5 eV.", "At 633 nm, by axis, ε is −0.91 + 11i across c and −4.5 + 15i along c. Depending on the polarisation, it reflects 45% across c and 56% along c, a contrast of 11 points.", "The absorption of a small sphere of it in water has no strong, clear peak between 0.5 and 5 eV, but rises to 55 μm² per μm³ by 5 eV. The sphere's plasmon needs ε₁ near −3.5 and a small ε₂.", "From 4.96 eV to 5.65 eV, ε₁ is negative for one polarisation and positive for another, and that is the widest of several such stretches. But to count as hyperbolic it has to be larger in size than ε₂ in both, and no such range is 0.05 eV wide. Within that stretch it comes nearest at 5.21 eV, where ε is 1.5 + 7.7i across c and −1.4 + 7.1i along c."]}, "run_times": {"this_property": ["r²SCAN single point with independent-particle optics (16 atoms, 144 k-points, 36-point k-mesh for the optics, 278 bands, k·p interpolation between the k-points): 88 s on 4 vCPUs (AMD EPYC)."]}}